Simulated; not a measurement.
{"formula": "Cr2XeF10", "space_group": "P-1", "property": "relaxed structure and formation energy", "method": {"name": "r²SCAN+U+rVV10 (U = 1 eV on Cr)", "program": "dft", "known_error": "On oxides and halides with a U in our tests, it missed measured formation enthalpies by 0.03 eV per atom and volumes by 2% on average; but in 131 F-rich crystals, r²SCAN+rVV10, mostly without a U, made every volume smaller than the measured one, by 6% on average. Its competing phases and elements may have used any of our builds. Put on one zero, their energies agreed within 0.13 meV per atom in nine of ten, but about one magnetic run in fifty ended in another state."}, "notes": ["A learned potential took the relaxation's first steps, and DFT finished it. No distortion of lower symmetry was looked for, except any that an order of spins or orbitals brings, so the crystal may be unstable against one.", "The values with spin–orbit coupling rest on a further run, with no atom moved and the spins started along c. All the others leave it out.", "The hull is built from a list of measured and predicted phases of these elements, in the same method. Most of those were relaxed by a learned potential and then loosely by DFT, which in a few left the potential's cell as it was.", "The energies of the metals with a U, and of O₂, F₂ and Cl₂, each have a shift that is fitted to measured formation enthalpies.", "In our tests on fluorides of Cr and Co, the method favoured the metal's higher valence by about 0.2 eV per metal atom, which bears on the energy above the hull.", "A label such as Cr1 counts that element's sites, in the structure's order.", "Our list of phases has no other structure of this formula, so none was compared.", "In our tests on five chlorides and bromides, the gap in r²SCAN with a U was up to 1.5 eV too narrow. We have tested no fluoride, whose gap may be several eV too narrow.", "r²SCAN+U+rVV10 can choose the wrong magnetic order, or give one to a crystal that really has none."], "caution": "Some of these results are doubtful; see the notes after them.", "structure": {"cell": {"a": 8.357, "b": 9.118, "c": 10.274, "alpha": 77.2, "beta": 81.1, "gamma": 87.84}, "sites": [["Cr", "2i", 0.0856, 0.3406, 0.2085], ["Cr", "2i", 0.1039, 0.7443, 0.0608], ["Cr", "2i", 0.2143, 0.2522, 0.5241], ["Cr", "2i", 0.2899, 0.0802, 0.8749], ["Xe", "2i", 0.2999, 0.8784, 0.4301], ["Xe", "2i", 0.4223, 0.4843, 0.7745], ["F", "2i", 0.0554, 0.6496, 0.926], ["F", "2i", 0.0611, 0.5635, 0.1845], ["F", "2i", 0.0674, 0.1275, 0.5109], ["F", "2i", 0.0895, 0.654, 0.6744], ["F", "2i", 0.0946, 0.3886, 0.5781], ["F", "2i", 0.1066, 0.1494, 0.2291], ["F", "2i", 0.1036, 0.8394, 0.1871], ["F", "2i", 0.1306, 0.2233, 0.9204], ["F", "2i", 0.1291, 0.9287, 0.9263], ["F", "2i", 0.2213, 0.3493, 0.3395], ["F", "2i", 0.2154, 0.1389, 0.7056], ["F", "2i", 0.2541, 0.3927, 0.0827], ["F", "2i", 0.262, 0.6787, 0.4023], ["F", "2i", 0.3068, 0.7059, 0.0277], ["F", "2i", 0.3375, 0.0457, 0.0348], ["F", "2i", 0.3617, 0.0925, 0.4596], ["F", "2i", 0.405, 0.3306, 0.5222], ["F", "2i", 0.4259, 0.9627, 0.806], ["F", "2i", 0.4098, 0.7003, 0.7382], ["F", "2i", 0.4452, 0.2394, 0.8161]], "relaxed_in": "r²SCAN+U+rVV10 (U = 1 eV on Cr)", "before_relaxation": {"source": "a measured one from the Crystallography Open Database", "space_group": "P-1", "cell": {"a": 8.551, "b": 9.221, "c": 10.438, "alpha": 76.02, "beta": 81.36, "gamma": 88.08}, "sites": [["Cr", "2i", 0.0821, 0.3361, 0.211], ["Cr", "2i", 0.1016, 0.7424, 0.0602], ["Cr", "2i", 0.2086, 0.2498, 0.5277], ["Cr", "2i", 0.2863, 0.083, 0.8767], ["Xe", "2i", 0.3026, 0.8791, 0.4342], ["Xe", "2i", 0.4237, 0.4875, 0.7774], ["F", "2i", 0.0485, 0.6569, 0.9247], ["F", "2i", 0.0576, 0.5611, 0.1795], ["F", "2i", 0.0636, 0.1259, 0.5221], ["F", "2i", 0.0911, 0.6554, 0.6797], ["F", "2i", 0.0957, 0.3853, 0.5767], ["F", "2i", 0.1017, 0.1475, 0.2377], ["F", "2i", 0.1106, 0.8302, 0.1841], ["F", "2i", 0.125, 0.2177, 0.9206], ["F", "2i", 0.1332, 0.9285, 0.9288], ["F", "2i", 0.208, 0.345, 0.3442], ["F", "2i", 0.2151, 0.144, 0.708], ["F", "2i", 0.2492, 0.3883, 0.0908], ["F", "2i", 0.2755, 0.6844, 0.4033], ["F", "2i", 0.2962, 0.7, 0.0259], ["F", "2i", 0.3328, 0.0489, 0.0327], ["F", "2i", 0.3497, 0.0903, 0.4689], ["F", "2i", 0.3945, 0.33, 0.5195], ["F", "2i", 0.421, 0.9718, 0.8106], ["F", "2i", 0.4215, 0.6999, 0.7408], ["F", "2i", 0.4311, 0.2435, 0.8206]]}}, "values": {"formation_energy_eV_per_atom": -2.158, "energy_above_hull_meV_per_atom": 3, "band_gap_eV": 0.87, "gap_is_direct": false, "least_direct_gap_eV": 0.88, "density_g_per_cm3": 3.75, "volume_Å3_per_atom": 14.5, "magnetic_order": "ferrimagnetic", "kind_of_order_is_decided_in_this_method": false, "net_moment_μB_per_formula_unit": 2.0, "formation_energy_with_spin_orbit_eV_per_atom": -2.163, "band_gap_with_spin_orbit_eV": 0.87, "dimensions_of_bonding": 2, "is_polar": false, "nearest_neighbours_Å": {"Cr–F": 1.7, "Xe–F": 1.92}, "neighbours": {"Cr1, Cr2, Cr3 and Cr4": "6 F at 1.70 to 2.03 Å [CrF₆ octahedron, uneven bonds, angles 80 to 100°]", "Xe1": "2 F at 1.95 and 2.13 Å (175° apart)", "Xe2": "2 F at 1.92 and 2.19 Å (178° apart)", "F1, F2, F8, F9, F10 and F11": "2 Cr at 1.85 to 2.00 Å (133 to 156° apart)", "F3, F4, F5, F6, F7, F12, F14, F15, F17 and F18": "1 Cr at 1.70 to 1.77 Å", "F13 and F19": "1 Xe at 1.92 to 1.95 Å", "F16 and F20": "1 Cr at 1.91 to 2.03 Å and 1 Xe at 2.13 to 2.19 Å (Cr–F–Xe 129 to 133°)"}, "shortest_distances_of_other_pairs_Å": {"Cr–Cr": 3.49}, "lowest_mixture_of_other_formulas": [{"formula": "CrF3", "space_group": "R-3c", "share_of_atoms": 0.615, "formation_energy_eV_per_atom": -3.045, "structure_is_from": "the Materials Project"}, {"formula": "XeF4", "space_group": "P2_1/c", "share_of_atoms": 0.385, "formation_energy_eV_per_atom": -0.746, "structure_is_from": "the Materials Project"}], "energy_above_that_mixture_meV_per_atom": 3}, "measured": ["Measured at an unlisted temperature: a = 8.551 Å, b = 9.221 Å, c = 10.438 Å, α = 76.02°, β = 81.36° and γ = 88.08° (Inorganic Chemistry, 1998; COD 4322836). The relaxed volume is 4.5% smaller. In the measured cell, the relaxed fractional coordinates put every atom within 0.14 Å of its measured place."], "notes_on_the_results": {"notes": ["Through their 6 F, Cr1 and Cr4 each share corners with 3 Cr (Cr–F–Cr 133 to 156°). Through its 6 F, Cr2 shares corners with 4 Cr (Cr–F–Cr 134 to 143°). Through its 6 F, Cr3 shares corners with 2 Cr (Cr–F–Cr 133 to 156°). That count leaves out Xe.", "The strongest bonds, judged by their lengths, form layers, and the shortest contact between those is F–F at 2.74 Å.", "The formation energy is relative to Cr's fitted energy, Xe atoms and F₂'s fitted energy.", "The relaxed crystal is itself among the listed phases, one from the Materials Project, and the Materials Project or the COD lists a sample in its space group.", "The magnetic order is undecided, since the lowest states are too close to rank with confidence.", "Occupations of the d shells' natural orbitals, out of 1 for each spin, with U = 1 eV on Cr: Cr1, majority 0.96 × 2, 0.37, 0.33, 0.27 and minority 0.30, 0.24, 0.22, 0.15, 0.13; Cr2, majority 0.96 × 2, 0.36, 0.31, 0.29 and minority 0.29, 0.26, 0.21, 0.15, 0.14; Cr3, majority 0.96 × 2, 0.37, 0.33, 0.27 and minority 0.30, 0.24, 0.23, 0.15, 0.14; Cr4, majority 0.96 × 2, 0.36, 0.33, 0.28 and minority 0.30, 0.25, 0.21, 0.15, 0.13.", "The electrons with a U may settle in several states, and this is the lowest that a search found in this cell.", "The band gap runs from the top of the valence bands at the zone-boundary point k = (0.5, 0.5, 0) in the minority spin to the bottom of the conduction bands at the zone-boundary point k = (0, 0, 0.5) in the other. The least direct gap within one spin lies at the zone-boundary point k = (0, 0.5, 0). Here k is in the reciprocal axes of the conventional cell."]}, "run_times": {"relaxation_and_ground_state": ["The learned potential PET-OMat, first guess at the structure, which DFT may not use (52 atoms): 23 s on 4 vCPUs (AMD EPYC).", "r²SCAN+U+rVV10 single point, 58 runs: from 15 s (52 atoms, 8 k-points, spin-polarised, light settings) to 2.0 min (104 atoms, 8 k-points, spin-polarised, light settings) on 16 vCPUs, summing to 38 min.", "r²SCAN+U+rVV10 search for the lowest filling of the orbitals, 2 runs (52 atoms, 4 k-points, spin-polarised, light settings): 43 s to 5.4 min each on 16 vCPUs.", "r²SCAN+U+rVV10 relaxation, 5 runs (spin-polarised): from 55 s (52 atoms, 30 k-points, 2 steps) to 5.0 min (52 atoms, 48 k-points, 2 steps) on 16 vCPUs, summing to 15 min.", "r²SCAN+U+rVV10 single point with band energies, 3 runs (52 atoms, spin-polarised): from 51 s (18 k-points, bands at 18 k-points) to 2.5 min (48 k-points, bands at 118 k-points) on 16 vCPUs (AMD EPYC), summing to 4.9 min.", "r²SCAN+U+rVV10+SOC single point with band energies (52 atoms, 18 k-points, bands at 18 k-points): 2.1 min on 16 vCPUs (AMD EPYC).", "Together these used 18 vCPU-hours."]}}